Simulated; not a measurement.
{"formula": "BaTe3O7", "space_group": "P2_1/c", "property": "point defect", "of": {"defect": "O vacancy", "site": ["O", "4e", 0.2569, 0.6279, 0.7692]}, "method": {"name": "r²SCAN supercell at one k-point, searched from several starting structures in PBEsol, corrected for its size, and set against HSE06's band edges", "program": "VASP 6.6.1, with our DFT code for the band edges and the permittivity, and pydefect 0.10.1 for the correction", "known_error": "Seven anion vacancies' levels were 0.6 eV from measured ones on average; formation energies were 0.5 eV off for Schottky and Frenkel pairs, nearly all in halides, and a like calculation of neutral oxygen vacancies was 0.8 eV off."}, "notes": ["The band edges are HSE06's, by our DFT code, 4.4 eV apart. Aligned by the mean electrostatic potential, HSE06's valence-band top lies 0.55 eV below r²SCAN's, and its conduction-band bottom 0.24 eV above r²SCAN's, whose gap is 3.63 eV with the supercell's settings. These values leave out spin–orbit coupling, which narrows the ground state's gap by 0.02 eV. Unless it is said below, a deep level stays put while those edges move, so its depth changes by that edge's shift.", "Only the nearest neighbours are listed, so longer bonds may be left out.", "The remaining notes are on the crystal's structure and ground state.", "The gap in r²SCAN is typically 20 to 30% too narrow, by our tests."], "caution": "Some of these results are doubtful; see the notes after them.", "values": {"stable_charges": null, "transition_levels": null, "formation_energy_with_fermi_level_at_valence_band_top_eV": null, "formation_energy_with_fermi_level_in_mid_gap_eV": null}, "structure": {"cell": {"a": 10.303, "b": 5.29, "c": 15.704, "beta": 121.15}, "sites": [["Ba", "4e", 0.0803, 0.2404, 0.3949], ["Te", "4e", 0.2356, 0.2281, 0.2079], ["Te", "4e", 0.3129, 0.7399, 0.1066], ["Te", "4e", 0.4235, 0.6952, 0.9074], ["O", "4e", 0.063, 0.2145, 0.7118], ["O", "4e", 0.1585, 0.5236, 0.0961], ["O", "4e", 0.1585, 0.0285, 0.0886], ["O", "4e", 0.2441, 0.7293, 0.4725], ["O", "4e", 0.2569, 0.6279, 0.7692], ["O", "4e", 0.3959, 0.1456, 0.4343], ["O", "4e", 0.4198, 0.1156, 0.6202]], "relaxed_in": "r²SCAN", "starting_structure": "a measured one from the Crystallography Open Database"}, "ground_state": {"method": "r²SCAN", "program": "our DFT code", "energy_above_hull_meV_per_atom": 0, "magnetic_order": "none"}, "notes_on_the_results": {"notes": ["Charges from +2 to −4 were calculated, in a supercell of 88 atoms whose images lie 10.6 Å apart. There, at one mean-value k-point, away from Γ, VASP relaxed 21 defect structures with PBEsol, and then, with r²SCAN, the best at each charge that the defect held. A relaxation stops, often at its first step in the second functional, once it is predicted to gain under 4 meV more in the first or 8 meV in the second, and that gain is counted. One that runs out of steps may have up to 50 meV left. The size correction (after Kumagai and Oba) uses a static permittivity of 15 to 26 by axis. Of three sites it is on the one that is lowest at a charge of +2, by 0.31 and 0.41 eV in PBEsol. Its other charges were started only there, and on another site its levels may differ. Of the seven sites that O has, only three were calculated.", "The defect's levels aren't settled, since at a charge of −4 the whole cell rearranged. Started from the same rearrangement, the perfect supercell gains nothing that matters in PBEsol, so the rearrangement is the defect's own, and reaches too far for this cell.", "The study goes on without counting those runs of the defect, so none of the numbers below is settled. That leaves no calculated state at a charge of −4, though one there may be stable. It may lie far lower, so any formation energy below may be far too high, and any charge beyond those that were calculated is a guess. As the Fermi level rises through the gap, the defect's charge goes from +2 to 0, then −2, then −3. (+2/0) lies 2.51 eV above the valence-band top and 1.90 eV below the conduction-band bottom. It takes more than one electron at once (negative U), and there the charge +1 lies 0.27 eV higher. (0/−2) lies 3.12 eV above the valence-band top and 1.29 eV below the conduction-band bottom. It takes more than one electron at once (negative U), and there the charge −1 lies 0.23 eV higher. (−2/−3) lies 3.54 eV above the valence-band top and 0.88 eV below the conduction-band bottom.", "At a charge of +2, its 2 nearest Te (at first 1.98 to 2.07 Å away) move by 0.1 to 0.4 Å outwards. At a charge of 0, its 2 nearest Te (at first 1.98 to 2.07 Å away) move by up to 0.1 Å outwards and 0.4 Å inwards. At a charge of −2, one O atom nearby moves 1.1 Å, and then has 2 Te at 1.93 to 2.26 Å, while 2 other O atoms move 0.8 Å. At a charge of −3, with one unpaired electron and 80% of the atoms' spin on one Te and one O, one O atom nearby moves 1.1 Å, and then has 2 Te at 1.94 to 2.19 Å, while 2 other O atoms move 0.9 Å.", "Formation energy, not settled: 1.00 eV with the Fermi level in mid-gap (−3.42 eV at the valence-band top and −1.86 eV at the conduction-band bottom), under the conditions of growth that favour the defect most, with a chemical potential, counted from the element at 0 K, of −1.65 eV for O, in equilibrium with elemental Te and solid Ba₃Te₄O₁₁ from the Materials Project. Under the conditions that favour it least, it costs 0.53 eV more. Where the energy is below zero, the defect would form until it had moved the Fermi level.", "At a charge of 0 the defect can capture a hole from the valence-band top, which frees 2.24 eV. Its luminescence isn't settled, since its levels aren't, so these numbers are only for information. The atoms then move, by 6.4 amu^½ Å in mass-weighted distance, and give 1.16 eV to phonons, so the emission peaks at 1.08 eV. Of that relaxation, 0.32 eV is the correction for the cell's size, mostly for the ions' polarisation beyond it. The motion and its forces are only those within the cell. By the forces that set off that motion, the phonons' mean energy is 40 meV, and so the Huang–Rhys factor is 29. That makes the band 0.51 eV wide at half its height in the cold, and 0.63 eV at 300 K. The two states' parabolas cross 0.25 eV up, which is the classical barrier to capture without light. Any error in HSE06's gap passes into these energies. This capture is at the level (+1/0), 2.24 eV above the valence-band top and 2.18 eV below the conduction-band bottom. That isn't among the levels above, since the state at a charge of +1 misses being stable by 0.27 eV where it comes nearest. In that state, with one unpaired electron and 43% of the atoms' spin on one Te, its 2 nearest Te (at first 1.98 to 2.07 Å away) move by up to 0.2 Å outwards and 0.1 Å inwards.", "At a charge of −4 at least one starting structure didn't settle, or rearranged the whole cell, and is left out. At a charge of −3 the defect has more electrons than its kind usually holds. The extra electrons may be trapped on the host's atoms beside it, and no run shows whether they would be lower if trapped far away.", "These further numbers aren't settled. A state at a charge of −4 isn't counted, since the whole cell rearranged. If it is counted, then by r²SCAN's own states, at +2, +1, 0, −1, −2, −3 and −4, (−3/−4) lies 0.71 eV below the conduction-band bottom."]}, "run_times": {"this_property": ["Our DFT code, r²SCAN single point (44 atoms, 16 k-points): 13 s on 16 vCPUs (Intel Xeon).", "Our DFT code, HSE06 single point with band energies (44 atoms, 8 k-points, bands at 3 k-points): 3.9 min on 32 vCPUs (Intel Xeon).", "Our DFT code, r²SCAN single point with band energies (44 atoms, 30 k-points, bands at 4 k-points): 19 s on 16 vCPUs (Intel Xeon).", "Our DFT code, r²SCAN DFPT Γ-point phonons, permittivity and Born charges with their ground state (44 atoms, 16 k-points, further k-points of its own for the field's response): 10 s on one H100 GPU.", "pydefect, finite-size charge corrections, 25 runs: 2 to 3 s each on 4 vCPUs, summing to 55 s.", "Its runs, timed or not, include those on the perfect crystal, and any on an element, but not those behind its hull of competing phases."]}}